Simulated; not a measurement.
{"formula": "Ga2SnI8", "space_group": "C2/m", "property": "Mössbauer parameters", "of": {"nucleus": "119Sn"}, "method": {"name": "r²SCAN+rVV10", "program": "dft", "known_error": "In our tests its isomer shifts missed 27 measured ones by 0.12 mm/s on average, and its splittings were typically a quarter off, and too large for tin(II)."}, "notes": ["The parameters are for atoms at rest. Velocities are for the γ ray of 23.87 keV. The splitting has the sign of eQVzz, for the excited level's tabulated quadrupole moment Q of −132 mb (Stone, IAEA, INDC(NDS)-0833, 2021).", "The isomer shift is against CaSnO₃ or SnO₂, from the density at the nucleus by a straight line that is fitted to the measured shifts of 27 sites. How well it ranks similar crystals hasn't been tested.", "Spin–orbit coupling is left out, which can move the gradients at and beside Sn and I. In our tests it moved some heavy elements' by next to nothing, and Bi's in Bi₂Se₃ by over half.", "The remaining notes are on the crystal's structure and ground state.", "The gap of a halide in r²SCAN+rVV10 is typically 25 to 35% too narrow, by our tests."], "structure": {"cell": {"a": 13.691, "b": 10.055, "c": 7.015, "beta": 97.37}, "sites": [["Ga", "4i", 0.2006, 0, 0.6554], ["Sn", "2a", 0, 0, 0], ["I", "4i", 0.198, 0, 0.2869], ["I", "4i", 0.3796, 0, 0.7958], ["I", "8j", 0.1057, 0.2061, 0.7546]], "relaxed_in": "r²SCAN+rVV10", "starting_structure": "a calculated one from the Open Quantum Materials Database"}, "values": {"sites": {"Sn": {"isomer_shift_mm_per_s": 4.05, "quadrupole_splitting_mm_per_s": 0.15, "Vzz_1e21_V_per_m2": -1.74, "asymmetry": 0.59, "Vzz_axis": "at 42° to its shortest bond (to I)"}}}, "ground_state": {"method": "r²SCAN+rVV10", "program": "dft", "energy_above_hull_meV_per_atom": 17, "magnetic_order": "none"}, "notes_on_the_results": {"notes": ["By Löwdin's projections, Sn's valence shell holds 1.97 s and 1.66 p electrons, of which the p orbital along the axis of Vzz holds 0.55 electrons, and the two across it 0.55 each on average. These counts move charge from anions to cations, so they compare only between sites with like neighbours, and to about 0.03 electron. In our tests an imbalance of under 0.2 electron followed the gradient poorly. In a few test crystals an s electron was worth about +3.6 mm/s of shift, and a p electron −0.4.", "The remaining notes are on the crystal's structure and ground state.", "The crystal lies 17 meV per atom above another structure of this formula, one from Alexandria in space group C2/c."]}, "run_times": {"this_property": ["r²SCAN+rVV10 single point with electric field gradients (11 atoms, 90 k-points): 8 s on 16 vCPUs (AMD EPYC).", "r²SCAN+rVV10 single point (11 atoms, 90 k-points): 28 s on 16 vCPUs (Intel Xeon).", "Together these used 9.6 vCPU-minutes."]}}